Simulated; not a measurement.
{"formula": "Cs3Cu2I5", "space_group": "Pnma", "property": "the gap in a hybrid made for molecules, with unscreened exchange at long range", "method": {"name": "a long-range corrected hybrid, starting from the crystal as relaxed in r²SCAN+rVV10", "program": "dft", "settings": {"hybrid": "LC-wPBE"}, "run_in": "LC-ωPBE", "as_run": ["The DFT code calculated the crystal as relaxed in r²SCAN+rVV10, with no atom moved, in LC-ωPBE, which has no exact exchange at short range and 100% at long range, on PBE."], "in_general": "CAM-B3LYP (Yanai et al., 2004) and LC-ωPBE (Vydrov and Scuseria, 2006) lack a crystal's screening. Spin–orbit coupling and zero-point motion are left out. Allowing for those, in our tests CAM-B3LYP's gaps were 1 to 3 eV too wide in semiconductors and main-group oxides, and LC-ωPBE's 4 to 5, reaching 5 and 7 with partly filled d shells. CAM-B3LYP was within about 1 eV in alkali halides and alkaline-earth fluorides. The DFT code gives the levels and the moments. Our own scripts find the band edges, taking levels between the k-mesh's points from a like hybrid of shorter range.", "caveats": ["Spin–orbit coupling, which is left out, may narrow this gap. In our tests on 207 iodides, pooled over methods from PBE and r²SCAN to hybrids and G₀W₀, it took 0.2 eV off the gap in the median, and up to 0.5."]}, "notes": ["The DFT code calculated the crystal as relaxed in r²SCAN+rVV10, with no atom moved, in LC-ωPBE, which has no exact exchange at short range and 100% at long range, on PBE."], "structure": {"cell": {"a": 10.089, "b": 11.576, "c": 14.145}, "sites": [["Cs", "4c", 0.0887, 0.25, 0.0505], ["Cs", "8d", 0.0521, 0.5107, 0.3224], ["Cu", "4c", 0.2118, 0.25, 0.4548], ["Cu", "4c", 0.2409, 0.25, 0.6268], ["I", "4c", 0.1593, 0.25, 0.7938], ["I", "4c", 0.2957, 0.25, 0.2841], ["I", "4c", 0.4615, 0.25, 0.0116], ["I", "8d", 0.1938, 0.5589, 0.0497]], "relaxed_in": "r²SCAN+rVV10", "starting_structure": "a measured one from the Crystallography Open Database"}, "values": {"band_gap_by_LC-ωPBE_in_eV": 8.65}, "notes_on_the_results": {"notes": ["Band gap (LC-ωPBE): 8.65 eV, direct, at Γ. Spin–orbit coupling, which is left out, may narrow this gap. In our tests on 207 iodides, pooled over methods from PBE and r²SCAN to hybrids and G₀W₀, it took 0.2 eV off the gap in the median, and up to 0.5. r²SCAN+rVV10's own gap is 2.95 eV, and direct."]}, "run_times": {"this_calculation": ["LC-ωPBE single point (40 atoms, 4 k-points): 5.7 min on 32 vCPUs (AMD EPYC)."]}}